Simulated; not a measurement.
{"formula": "Y3NiPt2", "space_group": "P2_1/m", "property": "relaxed structure and formation energy", "method": {"name": "r²SCAN", "program": "our DFT code", "known_error": "On alloys and other crystals with few anions or none in our tests, it missed measured formation enthalpies by 0.05 eV per atom and volumes by 1.5% on average. Its competing phases and elements may have used any of our builds. Put on one zero, their energies agreed within 0.13 meV per atom in nine of ten, but about one magnetic run in fifty ended in another state."}, "notes": ["A learned potential took the relaxation's first steps, and DFT finished it. No distortion of lower symmetry was looked for, except any that an order of spins or orbitals brings, so the crystal may be unstable against one.", "The values with spin–orbit coupling rest on a further run, with no atom moved. All the others leave it out. In our tests on six compounds, our DFT code and VASP differed by 0.01 eV per atom on average in the coupling's effect on the formation energy.", "The hull is built from a list of measured and predicted phases of these elements, in the same method. Most of those were relaxed by a learned potential and then loosely by DFT, which in a few left the potential's cell as it was.", "In our tests the cohesive energies of 22 transition metals missed by 0.4 eV per atom on average, and a compound carries its elements' errors in proportion.", "The states at the Fermi level are averaged over about 0.1 eV.", "A label such as Y1 counts that element's sites, in the structure's order.", "The formation energy is relative to hcp Y (ferromagnetic in r²SCAN, unlike the real metal; the moments lower that metal by about 40 meV per Y atom), ferromagnetic fcc Ni and fcc Pt.", "Our list of phases has no other structure of this formula, so none was compared."], "values": {"formation_energy_eV_per_atom": -1.026, "energy_above_hull_meV_per_atom": 0, "cohesive_energy_eV_per_atom": 5.76, "band_gap_eV": 0.0, "states_at_fermi_level_per_eV_per_atom": 0.63, "unenhanced_sommerfeld_coefficient_mJ_per_K2_per_mol_of_atoms": 1.5, "density_g_per_cm3": 9.21, "volume_Å3_per_atom": 21.5, "magnetic_order": "none", "formation_energy_with_spin_orbit_eV_per_atom": -1.008, "band_gap_with_spin_orbit_eV": 0.0, "states_at_fermi_level_with_spin_orbit_per_eV_per_atom": 0.65, "dimensions_of_bonding": 3, "is_polar": false, "nearest_neighbours_Å": {"Ni–Pt": 2.69, "Y–Pt": 2.86}, "neighbours": {"Y1": "5 Pt (2 at 2.93, 2 at 2.95 and 1 at 3.12 Å), 2 Ni at 2.97 Å and 8 Y at 3.65 to 3.79 Å", "Y2": "3 Pt (1 at 2.90 and 2 at 2.96 Å), 4 Ni (3 at 2.94 and 1 at 2.95 Å) and 8 Y at 3.65 to 3.77 Å", "Y3": "6 Pt at 2.86 to 3.00 Å, 1 Ni at 2.94 Å and 8 Y at 3.65 to 3.79 Å", "Ni": "2 Pt at 2.69 Å and 7 Y (4 at 2.94, 1 at 2.95 and 2 at 2.97 Å)", "Pt1": "2 Ni at 2.69 Å and 7 Y at 2.90 to 2.97 Å", "Pt2": "7 Y at 2.86 to 3.12 Å and 2 Pt at 2.86 Å"}, "lowest_mixture_of_other_formulas": [{"formula": "Y2NiPt", "space_group": "P2_1/m", "share_of_atoms": 0.667, "formation_energy_eV_per_atom": -0.865, "structure_is_from": "Alexandria"}, {"formula": "YPt", "space_group": "Pnma", "share_of_atoms": 0.333, "formation_energy_eV_per_atom": -1.351, "structure_is_from": "the Materials Project"}], "energy_above_that_mixture_meV_per_atom": 0}, "structure": {"cell": {"a": 5.533, "b": 4.368, "c": 10.766, "beta": 97.45}, "sites": [["Y", "2e", 0.0893, 0.25, 0.2848], ["Y", "2e", 0.2395, 0.25, 0.9545], ["Y", "2e", 0.389, 0.25, 0.6223], ["Ni", "2e", 0.717, 0.25, 0.8605], ["Pt", "2e", 0.5643, 0.25, 0.1885], ["Pt", "2e", 0.8534, 0.25, 0.5325]], "relaxed_in": "r²SCAN", "before_relaxation": {"source": "a guess, made by putting other elements into another crystal's structure, and relaxing or resizing it with learned potentials", "space_group": "P2_1/m", "cell": {"a": 5.508, "b": 4.382, "c": 10.794, "beta": 97.67}, "sites": [["Y", "2e", 0.0903, 0.25, 0.2854], ["Y", "2e", 0.2392, 0.25, 0.9542], ["Y", "2e", 0.3885, 0.25, 0.6219], ["Ni", "2e", 0.7155, 0.25, 0.8605], ["Pt", "2e", 0.5668, 0.25, 0.1889], ["Pt", "2e", 0.8538, 0.25, 0.5321]]}}, "notes_on_the_results": {"notes": ["The relaxed crystal is itself among the listed phases, one built by analogy with a form of Dy₃NiPd₂.", "No lower state came from starting with parallel or opposed spins."]}, "run_times": {"relaxation_and_ground_state": ["The learned potential PET-OMat, first guess at the structure, which DFT may not use (12 atoms): 11 s on 4 vCPUs (AMD EPYC).", "Our DFT code, r²SCAN single point, 2 runs (12 atoms): 17 s (144 k-points, light settings) and 19 s (40 k-points, spin-polarised) on 4 vCPUs (AMD EPYC).", "Our DFT code, r²SCAN single point, 10 runs (12 atoms): from 8 s to 21 s (both of those: 144 k-points, spin-polarised, light settings) on 16 vCPUs (AMD EPYC), summing to 2.4 min.", "Our DFT code, r²SCAN relaxation (12 atoms, 168 k-points, 5 steps): 15 s on 16 vCPUs (AMD EPYC).", "Our DFT code, r²SCAN single point with band energies (12 atoms, 168 k-points, bands at 252 k-points): 18 s on 16 vCPUs (AMD EPYC).", "Our DFT code, r²SCAN single point with density of states (12 atoms, 105 k-points, 840-point k-mesh for the density of states): 13 s on 16 vCPUs (AMD EPYC).", "Our DFT code, r²SCAN+SOC single point with density of states (12 atoms, 105 k-points, 840-point k-mesh for the density of states): 61 s on 16 vCPUs (AMD EPYC).", "Together these used 70 vCPU-minutes."]}}